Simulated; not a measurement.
{"formula": "Cs2LiVS4", "space_group": "Fddd", "property": "Seebeck coefficient against doping and temperature", "of": {"carriers": "holes"}, "method": {"name": "Boltzmann equation at a constant relaxation time, on r²SCAN's bands with spin–orbit coupling and without rVV10", "program": "The DFT code and BoltzTraP2 26.3.1", "known_error": "In our only tests with gaps over 1 eV in r²SCAN, on three oxides and TiCoSb, whose gaps reach 2.2 eV, it fell short of all 14 measured coefficients, typically by a third. Our checks add no k-points between the lines that a note describes, so a value can occasionally be off by several times what they show, above all where many bands cross near an edge, as in a supercell."}, "notes": ["Each mass is that of one parabolic band with as many holes and the same conductivity or Seebeck coefficient.", "While one sign of carrier conducts, the coefficient depends on how the relaxation time changes with energy, and not on its length. The second set of values has scattering in proportion to the density of states, which in doped crystals missed measurements by more, nearly always falling short, and sometimes had the wrong sign.", "Doping only moves the Fermi level in the static crystal's bands, which is crude at 10²¹ per cm³. Phonon drag and polarons are left out, and whether the crystal can be so doped or so heated isn't calculated.", "The remaining notes are on the crystal's structure and ground state.", "The gap in r²SCAN+rVV10 is typically 20 to 30% too narrow, by our tests."], "caution": "Some of these results are doubtful; see the notes after them.", "values": {"net_doping_per_cm3": [1e+18, 1e+19, 1e+20, 1e+21], "seebeck_coefficient_microvolt_per_K": {"300 K": [645, 447, 253, 84], "600 K": [727, 529, 332, 145], "900 K": [776, 578, 380, 189]}, "seebeck_coefficient_with_scattering_by_density_of_states_microvolt_per_K": {"300 K": [594, 396, 208, 43], "600 K": [676, 478, 281, 92], "900 K": [727, 529, 331, 141]}, "seebeck_coefficient_by_axis_microvolt_per_K": {"a": {"300 K": [651, 453, 258, 87], "600 K": [734, 535, 338, 152], "900 K": [786, 588, 390, 200]}, "b": {"300 K": [642, 444, 250, 78], "600 K": [715, 517, 319, 127], "900 K": [753, 554, 356, 160]}, "c": {"300 K": [573, 376, 186, 140], "600 K": [757, 560, 370, null], "900 K": [null, null, null, null]}}, "conductivity_over_relaxation_time_1e18_per_ohm_m_s": {"300 K": [0.011, 0.11, 1.1, 9.1], "600 K": [0.0084, 0.084, 0.83, 7.1], "900 K": [0.0063, 0.063, 0.63, 5.5]}, "conductivity_over_relaxation_time_by_axis_1e18_per_ohm_m_s": {"a": {"300 K": [0.019, 0.19, 1.8, 16], "600 K": [0.015, 0.15, 1.5, 13], "900 K": [0.012, 0.12, 1.2, 10]}, "b": {"300 K": [0.013, 0.13, 1.3, 11], "600 K": [0.0096, 0.096, 0.94, 7.7], "900 K": [0.0067, 0.067, 0.65, 5.5]}, "c": {"300 K": [0.00096, 0.0095, 0.079, 0.4], "600 K": [0.0006, 0.006, 0.058, null], "900 K": [null, null, null, null]}}, "undoped_seebeck_coefficient_microvolt_per_K": {"900 K": -172}, "undoped_seebeck_coefficient_with_scattering_by_density_of_states_microvolt_per_K": {"900 K": -508}, "undoped_seebeck_coefficient_by_axis_microvolt_per_K": {"a": {"900 K": -196}, "b": {"900 K": 150}, "c": {"900 K": null}}, "undoped_conductivity_over_relaxation_time_1e18_per_ohm_m_s": {"900 K": 7.2e-05}, "undoped_conductivity_over_relaxation_time_by_axis_1e18_per_ohm_m_s": {"a": {"900 K": 0.00014}, "b": {"900 K": 5.7e-05}, "c": {"900 K": null}}, "undoped_carriers_of_each_sign_per_cm3": {"900 K": 4800000000000000.0}, "fermi_level_below_the_valence_band_top_eV": {"300 K": [-0.13, -0.07, 0.0, 0.1], "600 K": [-0.32, -0.2, -0.08, 0.06], "900 K": [-0.54, -0.36, -0.18, 0.02]}, "conductivity_mass_in_electron_masses": {"300 K": [2.6, 2.6, 2.6, 3.1], "600 K": [3.3, 3.4, 3.4, 4.0], "900 K": [4.4, 4.4, 4.5, 5.1]}, "seebeck_mass_in_electron_masses": {"300 K": [3.2, 3.2, 3.2, 2.9], "600 K": [3.1, 3.1, 3.0, 2.9], "900 K": [3.0, 3.0, 3.0, 2.9]}, "highest_power_factor_over_relaxation_time_1e10_W_per_m_K2_s": {"300 K": 8.6, "600 K": 15, "900 K": 20}, "doping_at_that_power_factor_per_cm3": {"300 K": 3e+20, "600 K": 7e+20, "900 K": 1e+21}, "seebeck_coefficient_at_that_power_factor_microvolt_per_K": {"300 K": 159, "600 K": 177, "900 K": 189}, "gap_of_these_bands_eV": 1.85}, "structure": {"origin_choice": 2, "cell": {"a": 5.831, "b": 13.601, "c": 24.207}, "sites": [["Cs", "16g", 0.125, 0.125, 0.4475], ["Li", "8a", 0.125, 0.125, 0.125], ["V", "8b", 0.125, 0.125, 0.625], ["S", "32h", 0.0921, 0.2847, 0.9257]], "relaxed_in": "r²SCAN+rVV10", "starting_structure": "a measured one from the Crystallography Open Database"}, "ground_state": {"method": "r²SCAN+rVV10", "program": "dft", "energy_above_hull_meV_per_atom": 0, "magnetic_order": "none"}, "notes_on_the_results": {"notes": ["The bands have a gap of 1.85 eV, against a gap of 1.85 eV without spin–orbit coupling.", "The sums count the calculated bands' states within 1.2 eV of the band edges, with BoltzTraP2's limit on the Fermi function's argument (fd._FD_XMAX) set to 60. For the second set, our script finds the mean squared velocity at each energy in bins of 0.005 meV, on up to eight randomly shifted k-meshes.", "BoltzTraP2 interpolated the bands from 234 k-points that symmetry leaves distinct, and misses further points near the edges by about 1 meV. The crystal's lattice planes lie up to 12.1 Å apart, so each k-point near a band edge was put on a line of 16 across the zone, at right angles to those planes. As a check, the sums were repeated with lines of half as many, and with a Fourier series that is smoother from one line to the next, each time with other random shifts. That changes the given tables of Seebeck coefficients and conductivities by 5% or less, with a coefficient's size taken as at least 86 μV/K and at most 500. Any that it changes by over 5%, or doesn't give, is null, as is an axis's coefficient wherever its conductivity is. So is any mass or power factor that rests on one, or itself changes by over 10%, or whose best doping isn't settled.", "The undoped values hang on the gap, and the coefficient above all on the assumption that electrons and holes have the same relaxation time. At 900 K they hold only for a perfect crystal, since a real one's defects can outnumber so few carriers. At 300 and 600 K so few carriers cross the gap that they aren't given.", "The values without an axis are for grains of all orientations side by side. It can conduct under 5% as well along c as it does at best, so the coefficient there is of little use.", "The highest power factor is sought among the dopings of 10¹⁷ to 10²¹ per cm³ that give the coefficient the carriers' own sign, and leave the Fermi level within 0.5 eV of the gap. At 900 K it is still rising at one of those limits."]}, "run_times": {"this_property": ["r²SCAN single point, 2 runs (16 atoms): 14 s (20 k-points) and 22 s (80 k-points) on 4 vCPUs (AMD EPYC).", "r²SCAN single point with band energies (16 atoms, 20 k-points, bands at 63 k-points): 10 s on 16 vCPUs (AMD EPYC).", "r²SCAN single point with band energies (16 atoms, 20 k-points, bands at 5 k-points): 14 s on 4 vCPUs (AMD EPYC).", "r²SCAN+SOC single point with band energies, 2 runs (16 atoms, 20 k-points): 31 s (bands at 23 k-points) and 33 s (bands at 50 k-points) on 16 vCPUs.", "r²SCAN+SOC single point with band energies (16 atoms, 20 k-points, bands at 187 k-points): 94 s on 16 vCPUs (Intel Xeon).", "BoltzTraP2, band interpolation and Boltzmann transport, 3 runs (16 atoms, 15 bands): from 25 s to 28 s (both of those: 234 irreducible k-points) on 4 vCPUs (AMD EPYC), summing to 81 s.", "Together these used 54 vCPU-minutes."]}}